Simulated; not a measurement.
{"formula": "FePO4", "space_group": "Cmcm", "property": "core-level binding energy in X-ray photoemission", "of": {"line": "O 1s"}, "method": {"name": "HSE06 without the valence electrons' spin–orbit coupling, with a core electron taken out of one atom in a supercell of 96 atoms, and the valence electrons relaxed (ΔSCF)", "program": "dft", "known_error": "In our tests without moments, this calculation in HSE06 missed 25 measured lines of B to Ti by 0.45 eV on average, mostly on the low side."}, "notes": ["The spins were started in the crystal's antiferromagnetic order, but without its U.", "Counted from the valence band's top, an energy tells as much of that top as of the atom's charge, and a spectrum that is counted from the Fermi level would lie higher.", "The sites of O are numbered as the structure lists them, and a value without a site is the mean over its atoms.", "The energies are the calculation's own, with no measured line to set their scale. In the supercell, the DFT code's search for a lower state of the electrons was off. Satellites, vibrations and surfaces are left out.", "The remaining notes are on the crystal's structure and ground state.", "In our tests on oxides, the gap in r²SCAN with a U missed measured ones by 0.5 eV on average, and was about as often too wide as too narrow.", "r²SCAN+U can choose the wrong magnetic order, or give one to a crystal that really has none."], "caution": "The crystal's structure or ground state is in some doubt; see the notes after the results.", "values": {"binding_energy_from_the_valence_band_top_eV": 527.59, "binding_energy_from_the_valence_band_top_by_site_eV": {"O1": 527.3, "O2": 527.88}, "counted_from": "the valence band's top"}, "structure": {"cell": {"a": 5.233, "b": 7.805, "c": 6.363}, "sites": [["Fe", "4a", 0, 0, 0], ["P", "4c", 0, 0.3491, 0.25], ["O", "8f", 0, 0.2423, 0.0511], ["O", "8g", 0.2432, 0.4659, 0.25]], "relaxed_in": "r²SCAN+U (U = 2.5 eV on Fe)", "starting_structure": "a calculated one from the Materials Project"}, "ground_state": {"method": "r²SCAN+U", "program": "dft", "energy_above_hull_meV_per_atom": 0, "magnetic_order": "antiferromagnetic"}, "notes_on_the_results": {"notes": ["The same calculation in plain r²SCAN gives a mean of 529.16 eV. Part of that difference is the core's own, and alike in all of the element's crystals.", "The hole leaves the supercell charged. The DFT code adds 0.43 eV for its periodic images, with the electrons' permittivity of 4.3 to 5.2 that it gives in PBEsol+U.", "The remaining notes are on the crystal's structure and ground state.", "In rougher runs, whose k-points may differ, another magnetic order has nearly the lowest one's energy, and a gap in r²SCAN+U that is about 0.3 eV narrower."]}, "run_times": {"this_property": ["HSE06 single point (12 atoms, 32 k-points, spin-polarised): 14 s on 16 vCPUs (AMD EPYC).", "PBEsol+U DFPT permittivity and Born charges with their ground state (12 atoms, 144 k-points, 576-point k-mesh for the field's response in a reduced basis, spin-polarised): 2.8 min on 16 vCPUs (AMD EPYC).", "pydefect, image-charge correction: 2 s on 4 vCPUs (AMD EPYC).", "HSE06 ΔSCF core-level binding energy from a ground state and a core-hole run, 2 runs (96 atoms, 4 k-points, spin-polarised): 24 to 27 min each on 32 vCPUs (AMD EPYC).", "r²SCAN+U single point (12 atoms, 32 k-points, spin-polarised): 7 s on 4 vCPUs (AMD EPYC).", "r²SCAN single point (12 atoms, 32 k-points, spin-polarised): 7 s on 4 vCPUs (AMD EPYC).", "r²SCAN ΔSCF core-level binding energy from a ground state and a core-hole run, 2 runs (96 atoms, 4 k-points, spin-polarised): 1.8 to 2.5 min each on 16 vCPUs (AMD EPYC).", "Together these used 29 vCPU-hours."]}}